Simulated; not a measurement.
{"formula": "SrHfO3", "space_group": "P4/mbm", "property": "relaxed structure and formation energy", "method": {"name": "r²SCAN", "program": "dft", "known_error": "On oxides and halides in our tests, it missed measured formation enthalpies by 0.07 eV per atom and volumes by 1% on average. Its competing phases and elements may have used any of our builds. Put on one zero, their energies agreed within 0.13 meV per atom in nine of ten, but about one magnetic run in fifty ended in another state."}, "notes": ["A learned potential took the relaxation's first steps, and DFT finished it. No distortion of lower symmetry was looked for, except any that an order of spins or orbitals brings, so the crystal may be unstable against one.", "The values with spin–orbit coupling rest on a further run, with no atom moved. All the others leave it out.", "The hull is built from a list of measured and predicted phases of these elements, in the same method. Most of those were relaxed by a learned potential and then loosely by DFT, which in a few left the potential's cell as it was.", "In our tests the cohesive energies of 22 transition metals missed by 0.4 eV per atom on average, and a compound carries its elements' errors in proportion.", "A label such as O1 counts that element's sites, in the structure's order.", "The formation energy is relative to fcc Sr (ferromagnetic in r²SCAN, unlike the real metal; the moments lower that metal by about 8 meV per Sr atom), hcp Hf and O₂ molecules.", "The gap in r²SCAN is typically 20 to 30% too narrow, by our tests."], "values": {"formation_energy_eV_per_atom": -3.638, "energy_above_hull_meV_per_atom": 13, "cohesive_energy_eV_per_atom": 6.97, "band_gap_eV": 4.31, "gap_is_direct": false, "least_direct_gap_eV": 4.42, "density_g_per_cm3": 7.61, "volume_Å3_per_atom": 13.72, "magnetic_order": "none", "formation_energy_with_spin_orbit_eV_per_atom": -3.636, "band_gap_with_spin_orbit_eV": 4.22, "least_direct_gap_with_spin_orbit_eV": 4.27, "dimensions_of_bonding": 3, "is_polar": false, "nearest_neighbours_Å": {"Hf–O": 2.08, "Sr–O": 2.63}, "neighbours": {"Sr": "12 O (4 at 2.63, 4 at 2.87 and 4 at 3.21 Å) [distorted SrO₁₂ cuboctahedron]", "Hf": "6 O at 2.08 Å [HfO₆ octahedron]", "O1": "2 Hf at 2.08 Å (180° apart) and 4 Sr at 2.87 Å", "O2": "2 Hf at 2.08 Å (157° apart) and 4 Sr (2 at 2.63 and 2 at 3.21 Å)"}, "shortest_distances_of_other_pairs_Å": {"Sr–Hf": 3.55}, "lowest_mixture_of_other_formulas": [{"formula": "Sr4Hf3O10", "space_group": "Cmce", "share_of_atoms": 0.773, "formation_energy_eV_per_atom": -3.562, "structure_is_from": "the Materials Project"}, {"formula": "Sr2Hf7O16", "space_group": "R-3", "share_of_atoms": 0.227, "formation_energy_eV_per_atom": -3.738, "structure_is_from": "the Materials Project"}], "energy_above_that_mixture_meV_per_atom": -36}, "measured": ["Measured on SrHfO3 (cubic perovskite, Pm-3m): band gap 6.1 eV.", "Measured on SrHfO3 (Pnma): band gap 6.1 eV (film, spectroscopic ellipsometry).", "Measured on SrHfO3 (orthorhombic perovskite, Pnma): density 7.6 g/cm³.", "Measured on SrHfO3 (perovskite): density 7.74 g/cm³ (from unit-cell volume).", "Measured on SrHfO3 (Pnma): formation enthalpy -426.26 kcal/mol (298 K).", "Measured on SrHfO3 (monoclinic): formation enthalpy -1827 kJ/mol.", "Measured on SrHfO3 (monoclinic): formation enthalpy -1783.6 kJ/mol (298 K)."], "structure": {"cell": {"a": 5.748, "c": 4.152}, "sites": [["Sr", "2c", 0, 0.5, 0.5], ["Hf", "2a", 0, 0, 0], ["O", "2b", 0, 0, 0.5], ["O", "4g", 0.1983, 0.6983, 0]], "relaxed_in": "r²SCAN", "before_relaxation": {"source": "a calculated one from the Materials Project", "space_group": "P4/mbm", "cell": {"a": 5.735, "c": 4.136}, "sites": [["Sr", "2c", 0, 0.5, 0.5], ["Hf", "2a", 0, 0, 0], ["O", "2b", 0, 0, 0.5], ["O", "4g", 0.2006, 0.7006, 0]]}}, "notes_on_the_results": {"notes": ["Through its 12 O, Sr shares faces with 6 Sr and 8 Hf, and corners with 12 Sr. Through its 6 O, Hf shares faces with 8 Sr, and corners with 6 Hf (Hf–O–Hf 157 to 180°).", "The crystal lies 13 meV per atom above another structure of this formula, one from the Materials Project in space group Pnma. That structure has a formation energy of −3.652 eV per atom and 13.6 Å³ per atom, and is listed with 20 atoms in its primitive cell. On its own mesh of k-points, that structure's gap is 4.8 eV in r²SCAN. The Materials Project or the COD lists a sample in that space group.", "No moments survive from a start with parallel spins.", "The band gap is indirect, from Z to Γ. The least direct gap lies at Γ."]}, "run_times": {"relaxation_and_ground_state": ["The learned potential PET-MAD, first guess at the structure, which DFT may not use (10 atoms): 8 s on 4 vCPUs (AMD EPYC).", "r²SCAN single point, 3 runs (10 atoms): from 8 s (72 k-points, spin-polarised) to 9 s (48 k-points) on 4 vCPUs (AMD EPYC), summing to 26 s.", "r²SCAN relaxation (10 atoms, 72 k-points, 5 steps): 11 s on 4 vCPUs (AMD EPYC).", "r²SCAN single point with band energies, 2 runs (10 atoms, 72 k-points): 8 s (bands at 13 k-points) and 12 s (bands at 66 k-points) on 4 vCPUs (AMD EPYC).", "r²SCAN+SOC single point with band energies (10 atoms, 48 k-points, bands at 11 k-points): 23 s on 4 vCPUs (AMD EPYC).", "Together these used 5.9 vCPU-minutes."]}}